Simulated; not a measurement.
{"formula": "Sc3Ni4Sn4", "space_group": "Immm", "property": "electric field gradients and quadrupole couplings", "method": {"name": "r²SCAN", "program": "our DFT code", "known_error": "In our tests on 74 crystals, 83 quadrupole couplings of various elements lay typically 10% from the measured ones, and within 25% four times in five, though small ones can be far off."}, "notes": ["The gradients are for atoms at rest. Vzz is the tensor's principal value of largest size. A coupling is the size of eQVzz/h, for the isotope's tabulated quadrupole moment Q (Stone, IAEA, INDC(NDS)-0833, 2021). A site's number counts its element's sites in the structure's order.", "Spin–orbit coupling is left out, which can move the gradients at and beside Sn. In our tests it moved some heavy elements' by next to nothing, and Bi's in Bi₂Se₃ by over half.", "The remaining notes are on the crystal's structure and ground state.", "r²SCAN puts grey tin, the reference for Sn, about 0.1 eV per atom too far below white tin, the metal (against the real difference in Mehl et al., arXiv:2010.07168). So a metal's formation energy can be about 0.1 eV too high for each Sn atom, as our fit to measured intermetallics also finds, with a wide scatter. That changes its energy above the hull only where elemental Sn is a competing phase."], "caution": "Some of these results are doubtful; see the notes after them.", "structure": {"cell": {"a": 4.43, "b": 3.379, "c": 26.451}, "sites": [["Sc", "2a", 0, 0, 0], ["Sc", "4j", 0.5, 0, 0.1484], ["Ni", "4i", 0, 0, 0.2629], ["Ni", "4j", 0.5, 0, 0.4049], ["Sn", "4i", 0, 0, 0.4459], ["Sn", "4j", 0.5, 0, 0.3099]], "relaxed_in": "r²SCAN", "starting_structure": "a guess, made by putting other elements into a known structure and scaling its cell"}, "values": {"sites": {"Sc1": {"Vzz_1e21_V_per_m2": 2.05, "asymmetry": 0.25, "Vzz_axis": "along a", "isotope": "45Sc", "quadrupole_coupling_size_MHz": 10.9, "highest_NQR_line_MHz": 2.32}, "Sc2": {"Vzz_1e21_V_per_m2": -1.71, "asymmetry": 0.36, "Vzz_axis": "along b", "isotope": "45Sc", "quadrupole_coupling_size_MHz": 9.11, "highest_NQR_line_MHz": 1.93}, "Ni1": {"Vzz_1e21_V_per_m2": 0.44, "asymmetry": 0.44, "isotope": "61Ni", "quadrupole_coupling_size_MHz": 1.74, "highest_NQR_line_MHz": 0.899}, "Ni2": {"Vzz_1e21_V_per_m2": 1.67, "asymmetry": 0.08, "isotope": "61Ni", "quadrupole_coupling_size_MHz": 6.54, "highest_NQR_line_MHz": 3.27}, "Sn1": {"Vzz_1e21_V_per_m2": -20.9, "asymmetry": 0.53}, "Sn2": {"Vzz_1e21_V_per_m2": 17.7, "asymmetry": 0.23}}}, "ground_state": {"method": "r²SCAN", "program": "our DFT code", "energy_above_hull_meV_per_atom": 152, "magnetic_order": "none"}, "notes_on_the_results": {"notes": ["The gradient at Ni1 and Ni2 is less sure than the known error says. In our repeats of gradients over 0.3 × 10²¹ V/m² that passed our other checks, our DFT code's and VASP's sizes differed by over a quarter at 17 of 48 sites of Ni and 12 of 44 of Ir, against 4% of all others.", "At Ni1, Ni2, Sn1 and Sn2, a coarser mesh of k-points may change the gradient by up to a quarter, or by 0.04 × 10²¹ V/m² where it is small.", "The remaining notes are on the crystal's structure and ground state.", "The crystal's relaxation moved far from the starting structure.", "Another structure of this formula, one built by analogy with a form of Sc₃Ni₄Ge₄, in space group Immm too but with its atoms arranged differently, lies 79 meV per atom below the crystal."]}, "run_times": {"this_property": ["Our DFT code, r²SCAN single point with electric field gradients (11 atoms, 960 k-points): 27 s on 16 vCPUs (AMD EPYC).", "Our DFT code, r²SCAN single point with electric field gradients (11 atoms, 480 k-points): 62 s on 4 vCPUs (Intel Xeon).", "Together these used 11 vCPU-minutes."]}}